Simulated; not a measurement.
{"formula": "Sc6HfS8", "space_group": "Fm-3m", "property": "electric field gradients and quadrupole couplings", "method": {"name": "r²SCAN", "program": "dft", "known_error": "In our tests on 74 crystals, 83 quadrupole couplings of various elements lay typically 10% from the measured ones, and within 25% four times in five, though small ones can be far off."}, "notes": ["The gradients are for atoms at rest. Vzz is the tensor's principal value of largest size. A coupling is the size of eQVzz/h, for the isotope's tabulated quadrupole moment Q (Stone, IAEA, INDC(NDS)-0833, 2021). A site's number counts its element's sites in the structure's order.", "Spin–orbit coupling is left out, which can move the gradients at and beside Hf. In our tests it moved some heavy elements' by next to nothing, and Bi's in Bi₂Se₃ by over half."], "caution": "Some of these results are doubtful; see the notes after them.", "values": {"sites": {"Sc": {"Vzz_1e21_V_per_m2": -0.56, "asymmetry": 0.07, "Vzz_axis": "along ⟨110⟩", "isotope": "45Sc", "quadrupole_coupling_size_MHz": 3.0, "highest_NQR_line_MHz": 0.643}, "Hf": {"Vzz_1e21_V_per_m2": 0.0}, "S1": {"Vzz_1e21_V_per_m2": 0.0}, "S2": {"Vzz_1e21_V_per_m2": -0.46, "asymmetry": 0.0, "isotope": "33S", "quadrupole_coupling_size_MHz": 0.773, "highest_NQR_line_MHz": 0.387}}}, "structure": {"cell": {"a": 10.366}, "sites": [["Sc", "24d", 0, 0.25, 0.25], ["Hf", "4a", 0, 0, 0], ["S", "8c", 0.25, 0.25, 0.25], ["S", "24e", 0.2504, 0, 0]], "relaxed_in": "r²SCAN", "starting_structure": "a calculated one from the Alexandria database"}, "ground_state": {"method": "r²SCAN", "program": "dft", "energy_above_hull_meV_per_atom": 35, "magnetic_order": "none"}, "notes_on_the_results": {"notes": ["Among the atoms of Sc, Vzz lies along 6 different directions.", "At S2, a coarser mesh of k-points may change the gradient by up to a quarter, or by 0.04 × 10²¹ V/m² where it is small."]}, "run_times": {"this_property": ["r²SCAN single point with electric field gradients, 2 runs (15 atoms): 13 s (7×7×7 k-mesh) and 26 s (9×9×9 k-mesh) on 4 vCPUs (AMD EPYC)."]}}